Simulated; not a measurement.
{"formula": "NaFeP2O8", "space_group": "P-1", "property": "relaxed structure and formation energy", "method": {"name": "r²SCAN+U (U = 2.5 eV on Fe)", "program": "dft", "known_error": "On oxides and halides with a U in our tests, it missed measured formation enthalpies by 0.03 eV per atom and volumes by 1% on average. Its competing phases and elements may have used any of our builds. Put on one zero, their energies agreed within 0.13 meV per atom in nine of ten, but about one magnetic run in fifty ended in another state."}, "notes": ["DFT took every step of the relaxation. No distortion of lower symmetry was looked for, except any that an order of spins or orbitals brings, so the crystal may be unstable against one.", "The hull is built from a list of measured and predicted phases of these elements, in the same method. Most of those were relaxed by a learned potential and then loosely by DFT, which in a few left the potential's cell as it was.", "The energies of the metals with a U, and of O₂, F₂ and Cl₂, each have a shift that is fitted to measured formation enthalpies.", "A label such as O1 counts that element's sites, in the structure's order.", "The formation energy is relative to bcc Na, Fe's fitted energy, black P (measured enthalpies usually start from red P or else from white P, which lies higher) and O₂'s fitted energy.", "Our list of phases has no other structure of this formula, so none was compared.", "Its gap is called direct or indirect in the zone of the magnetic cell, which is twice as large as the crystal's primitive cell and folds its bands.", "In our tests on oxides, the gap in r²SCAN with a U missed measured ones by 0.5 eV on average, and was about as often too wide as too narrow.", "r²SCAN+U can choose the wrong magnetic order, or give one to a crystal that really has none."], "caution": "Some of these results are doubtful; see the notes after them.", "structure": {"cell": {"a": 4.955, "b": 5.173, "c": 6.457, "alpha": 90.28, "beta": 97.99, "gamma": 117.9}, "sites": [["Na", "1a", 0, 0, 0], ["Fe", "1b", 0, 0, 0.5], ["P", "2i", 0.3086, 0.6244, 0.2665], ["O", "2i", 0.1671, 0.7599, 0.3911], ["O", "2i", 0.1679, 0.6074, 0.0148], ["O", "2i", 0.23, 0.3115, 0.3114], ["O", "2i", 0.3527, 0.1801, 0.7457]], "relaxed_in": "r²SCAN+U (U = 2.5 eV on Fe)", "before_relaxation": {"source": "a guess, made by putting other elements into a known structure and scaling its cell", "space_group": "P-3", "cell": {"a": 4.951, "c": 8.389}, "sites": [["Na", "1a", 0, 0, 0], ["Fe", "1b", 0, 0, 0.5], ["P", "2d", "1/3", "2/3", 0.2914], ["O", "2d", "1/3", "2/3", 0.099], ["O", "6g", 0.0307, 0.3399, 0.3549]]}}, "values": {"formation_energy_eV_per_atom": -2.07, "energy_above_hull_meV_per_atom": 106, "band_gap_eV": 2.76, "gap_is_direct": true, "least_direct_gap_eV": 2.76, "density_g_per_cm3": 3.09, "volume_Å3_per_atom": 12.03, "magnetic_order": "antiferromagnetic", "kind_of_order_is_decided_in_this_method": true, "net_moment_μB_per_formula_unit": 0.0, "dimensions_of_bonding": 3, "is_polar": false, "nearest_neighbours_Å": {"O–O": 1.49, "P–O": 1.5, "Fe–O": 1.96, "Na–O": 2.36}, "neighbours": {"Na": "10 O (6 at 2.36 to 2.53 and 4 at 2.85 to 3.00 Å)", "Fe": "6 O (2 at 1.96, 2 at 2.02 and 2 at 2.03 Å) [FeO₆ octahedron, angles 87 to 93°]", "P": "4 O at 1.50 to 1.66 Å", "O1": "1 P at 1.50 Å, 1 Fe at 1.96 Å (P–O–Fe 166°) and 1 Na at 3.00 Å", "O2": "1 O at 1.49 Å, 1 P at 1.66 Å (O–O–P 107°) and 1 Na at 2.53 Å", "O3 and O4": "1 P at 1.51 to 1.52 Å, 1 Fe at 2.02 to 2.03 Å (P–O–Fe 127 to 141°) and 1 Na at 2.36 to 2.43 Å"}, "shortest_distances_of_other_pairs_Å": {"Na–P": 3.21, "Na–Fe": 3.23}, "lowest_mixture_of_other_formulas": [{"formula": "NaFeP2O7", "space_group": "P2_1/c", "share_of_atoms": 0.917, "formation_energy_eV_per_atom": -2.374, "structure_is_from": "the Materials Project"}, {"formula": "O2", "share_of_atoms": 0.083}], "energy_above_that_mixture_meV_per_atom": 106}, "notes_on_the_results": {"notes": ["The crystal's relaxation began in space group P-3 with 12 atoms in the primitive cell, and didn't keep that symmetry.", "Through its 10 O, Na shares faces with 2 Fe, edges with 2 Na and 4 P, and corners with 2 P. Through its 6 O, Fe shares faces with 2 Na, and corners with 6 P. Through its 4 O, P shares edges with 2 Na, and corners with 1 Na and 3 Fe.", "The pattern of the opposed spins is in doubt, since the order that was lowest in rougher runs seems to lack a change of structure by which the ground state gained.", "Occupations of the d shells' natural orbitals, out of 1 for each spin, with U = 2.5 eV on Fe: Fe, majority 1.00, 0.99 × 4 and minority 0.21, 0.20, 0.10, 0.09, 0.07."]}, "run_times": {"relaxation_and_ground_state": ["The learned potential PET-OMat, first guess at the structure, which DFT may not use (12 atoms): 8 s on 4 vCPUs (Intel Xeon).", "r²SCAN+U single point, 25 runs (12 atoms): from 8 s (150 k-points, light settings) to 26 s (144 k-points, spin-polarised, light settings) on 4 vCPUs (Intel Xeon), summing to 7.2 min.", "r²SCAN+U single point, 26 runs (spin-polarised): from 9 s (24 atoms, 72 k-points, light settings) to 57 s (24 atoms, 288 k-points) on 16 vCPUs, summing to 10 min.", "r²SCAN+U search for the lowest filling of the orbitals, 2 runs (12 atoms, 18 k-points, spin-polarised, light settings): 13 to 19 s each on 4 vCPUs (Intel Xeon).", "r²SCAN+U relaxation, 34 runs (spin-polarised): from 9 s (12 atoms, 75 k-points, 11 steps) to 7.6 min (48 atoms, 60 k-points, 27 steps) on 16 vCPUs, summing to 34 min.", "r²SCAN+U single point with band energies, 2 runs (24 atoms, 140 k-points, spin-polarised): 26 s (bands at 7 k-points) and 48 s (bands at 139 k-points) on 16 vCPUs (Intel Xeon).", "Together these used 13 vCPU-hours."]}}